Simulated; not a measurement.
{"film": "Ni", "face": "Ni(111)", "precursor": "Ni(EtCp)2", "co_reactants": ["HCHO"], "abbreviations": {"EtCpH": "1-ethylcyclopentadiene, C7H10", "EtCp": "ethylcyclopentadienyl, C7H9"}, "about": "A calculated cycle of thermal atomic layer deposition (ALD), in growth on one face of the film itself, so it says nothing of nucleation on another material. Its values are calculated, and use a measurement only where they say so. The precursor and the process may never have been tried, and volatility wasn't calculated. * marks an adsorbed species, (g) a gas and (s) a solid. Formulas show which atoms are joined, and no multiple bonds.", "caveat": "In rev-vdW-DF2's tests of this slab with Cl, CO and an adatom, a finer k-mesh than the energies' moved an energy of adsorption by up to 0.01 eV (0.8%), a wider cell (where the site was the same) by 0.007 eV (0.4%), and more held layers by 0.01 eV (0.6%), where the percentages are of those energies' mean size. r²SCAN+rVV10 makes the clean slab a stronger magnet than rev-vdW-DF2 does (0.81 μB an atom against 0.65), and can stand apart on it: counted from CH₄ and H₂, it puts a C atom 0.48 eV higher, against at most 0.13 on the pure metals without spin.", "series": ["Thermal ALD on Ni(111) with HCHO, in which the metal's precursor changes", "Thermal ALD on Ni(111) from Ni(EtCp)2, in which the co-reactant changes", "Thermal ALD from Ni(EtCp)2 and HCHO, in which the film or its face changes"], "conditions": "Ni(EtCp)2 at 10 Pa for 2 s, then HCHO at 100 Pa for 10 s, each followed by 5 s in vacuum.", "method": {"slab": "The slab was cut from the crystal at rev-vdW-DF2's lattice (a = 3.497 Å), and is 6.1 Å thick, with its lowest 50% of atoms held. It's a magnet in rev-vdW-DF2, with up to 0.7 μB on an atom, and the learned potentials that proposed its structures take no spin.", "dft": "Plane-wave PAW DFT in our DFT code. Each adsorbed fragment and each step was calculated alone on a slab about 11 to 14 Å wide. Learned potentials proposed poses and paths, and rev-vdW-DF2 gave the structures and the adsorbates' harmonic vibrations. r²SCAN+rVV10, optB88-vdW and RPBE are single points on those. optB88-vdW is close kin to rev-vdW-DF2, so their agreement shows little. RPBE has no dispersion, and can leave a molecule unbound on those structures, which acts as a false barrier to its landing, so its kinetics means little for bulky precursors.", "network": "The steps were listed by rule: the loss of each ligand, the scissions of small fragments, chosen transfers of H and of ligands, and the ways to volatile products. A step outside that list may be faster. A metal complex or silane that any of our cycles doses is taken only in the pose in which it lands, even where a step makes it on the face. Some have a form that is lower by 0.2 to about 2 eV, so such a step can be far too slow. A larger ligand breaks down only by the one or two routes that a rough search with the learned potential PET-MAD found easiest, and takes H in one order. That choice matters: for one Ru precursor, adding other cycles' carbon fragments cut the growth 7 to 600 times, and the precursor's own deposition thousands of times.", "rates": "Harmonic transition-state theory, on the adsorbates' own modes less a saddle's lowest, with those under 50 cm⁻¹ raised to that, and ideal gases with their full entropy. There's no tunnelling, and equivalent paths count once. Diffusion and a molecule's landing in its adsorbed state are assumed to have no barrier. An atom joins or leaves a solid, with no barrier, as a bare adatom. On a flat face a lone one usually lies well above the solid, so the last ligand may leave more easily at a real step or island. A metal atom can also do so with one of the face's O, as at a kink, and in a further run with one halogen. Either can give etching, which may or may not be real. Where DFT's layers of a compound film's own elements, or of Al or Zn, gather into islands, atoms also pass straight between those and the solids, which can speed etching as well as growth, though a step's values are a lone adatom's. Other atoms first have to leave theirs.", "simulation": "Our own mean-field rate equations, with 15 sites a nm² and nothing fitted to measurements, ran from the clean face for up to 100 cycles. Residues can go on building up for thousands, so even a growth that isn't marked as still changing may later fall, or stop. By-products never return, one with a metal, Si or B but no C or H leaves no faster than its vapour pressure in that functional allows (where it isn't also a reactant, and the calculated solids and 100 Pa of O2 can make it up; RPBE's is often many powers of ten above the others', and can give false etching), and the face keeps its structure. In a cycle, residues stay on top and block the face, and a solid that their chemical potentials favour is only noted. The precursor was also run by itself, on the steps that all its cycles on this face share, and once more with its metal's carbides, nitrides, oxides and phosphides free to grow and one atomic layer of the film within reach. Any carbon of its own can also become graphite, with no barrier, in a third such run, and in no other. In those three its own O, and its N except on a nitride, are crowded as its other fragments are. No other solid has a surface of its own, so the model can miss the growth of an oxide that ends a real window. The cycles ended sooner only where they repeated exactly, or were very slow to integrate. Any others are marked as still changing if their deposit varied by over 5% plus 0.005 atoms a nm² in the last 30, unless they swing. A swing's mean can depend on the time steps. Bare foreign adatoms that are under 1e-20 a site name no solid, unless the face also holds islands of them, or bare carbon chains.", "crowding": "A fragment's binding weakens as in DFT's layers of it, or of one with the same two or more atoms other than H, and steeply beyond the densest, which a small cell can make too sharp for a large ligand. Any other, and NH3, is raised by the layer's spreading pressure times its van der Waals footprint, and if it's volatile by at most its binding. Any attraction in DFT's layers is left out, unless single atoms gather into islands. A gas with a calculated vapour pressure counts as volatile above 1e-4 Pa, a sharp switch that can itself start or stop the growth. Only this cycle's own layers lend their curves, so another cycle on this face may crowd the same fragment differently. A molecule that may lie on top of the layer takes almost no room, so one that evaporates slowly can pile up past a layer. A metal complex's saddle is raised as its reactants are, and any other by the mean of its two sides. There are no hydrogen bonds between unlike species, so NH3 and H2O are hindered too much. In 5678 of our rev-vdW-DF2 calculations of a fragment or a saddle in a layer of another, made after this rule was chosen, the mean rise was 0.52 eV, and 0.80 eV by this rule, whose mean error was 0.50 eV (77% of the rises' mean size). 40% of those layers were of O, CO, Cl or F, and 75% on pure metals. A full layer can jam, since a step's products need their whole size in it, which can give a false lack of growth. Growth can be very sensitive to those sizes: making one residue 7% smaller cut one cycle's a hundredfold, and giving fragments that differ only in H their own sizes, in place of one, moved some onsets by over 200 K, in several functionals alike. The model also assumes that H crowds only H, that bare metal atoms crowd only each other, that a co-reactant's own O, N, halogen, Si, B, Al or Zn species crowd only each other (but for O beside a halide or oxide precursor), and that all the rest crowd each other. In DFT's layers those groups do crowd each other. The assumption stands in for a real layer's defects and for reactions on top of it, so the groups' amounts can add up to more than a real face holds. One further run has a single group. Where a layer was calculated in two cells, and its lone fragment binds more strongly in the wider one than in the narrower, that gain is left out, as is any smaller repulsion."}, "checks_against_measurements": ["This model missed our pass mark against published processes (70% of each outcome right, and temperatures within 50 K, better than guessing their median and 75% in order). So did an earlier version, whose cases guided its changes. It ran at its own doses, on flat faces, and is fitted to no case, but wasn't built blind to any. Growth counted, self-limited or not, at any temperature that the paper tried, unless one foreign solid stayed favoured. The figures are rev-vdW-DF2's. Its new cases are too few for a pass. Of 6 processes that grew the metal, it grew it in 3, but all of those are just old cases with one more dose. In 6 that grew an oxide or a nitride, it grew no metal, but nothing else either. For 7 precursors, its temperatures of decomposition were a mean 219 K from the published ones (42% of the absolute temperature; +162 K with its sign), or 120 K (23%; +40 K) if their carbon can become graphite, against 85 K for guessing their median. Many of the published ones are only upper bounds, and one is disputed. On the old cases, which are no test of the changes, it grew the metal in 19 of the 24 that did (RPBE in 4, and rev-vdW-DF2 in 2 if every adsorbate crowds every other), and wrongly in 3 of the 11 that didn't. It was off by 78 K (16%; +58 K) in 18 lowest reported temperatures of growth, against 47 K for guessing, and by 267 K (50%; +255 K) in 8 of decomposition, or 126 K (24%; +37 K) with graphite, against 86 K. Temperatures outside 50 to 650 °C count as those ends, and without graphite 9 of the 15 precursors didn't decompose below 650 °C. Most of the processes that grew the metal burn the ligands of Ru, Rh or Ir, and none confirms the model's growth from a chloride, or of a silicide or an aluminide.", "The model also missed our pass mark on published processes for Co, Cu, Ni, Pt, W and four nitrides, with no silicide or aluminide among them. They were listed beforehand, but the model was then changed after runs on closely related cycles, and a few weren't calculated. In rev-vdW-DF2 it grew the metal in 13 of 15 that did (7 if every adsorbate crowds every other, and 4 in RPBE), though two of those were only a Cu precursor's own decomposition. The count stayed at 13 until more of nitrogen's steps were added, which made it 14, but that came after these results had been seen, so the gain is no test. It grew the metal in just 2 of 12 more that had been set aside as poorer tests. It grew a conducting nitride in 2 of 10 that did, and only from 450 °C. Of 28 that gave an oxide, another nitride or nothing, it wrongly grew the conductor in 11 (4 with that crowding), and nothing in 14. With O₂ or O₃ as the only co-reactant, all 12 processes of Co, Cu, Ni and W really gave oxides, but it gave the metal in 7. It was off by a mean 122 K (23% of the absolute temperature; +89 K with its sign) in 11 lowest reported temperatures of growth, most of all on the nitrides, against 79 K for guessing their median. In 11 temperatures of decomposition, many only bounds and none on Cu or Ni, it was off by 264 K (51%; +264 K), or 135 K (26%; +84 K) with graphite, against 66 K. Those figures count as 650 °C the 2 that didn't grow below that, and the 7 that didn't decompose (1 with graphite).", "Against the tabulated enthalpies of 26 whole reactions of 12 precursors (halides, carbonyls and RuO₄), for each molecule of precursor, the mean absolute error was 1.57 eV (47% of the mean size) in rev-vdW-DF2, 1.59 (47%) in r²SCAN+rVV10, 1.94 (57%) in optB88-vdW and 1.76 (52%) in RPBE. Every one was too far uphill in every method, so the methods' spread doesn't show this error. VASP repeated three of them in all but RPBE, and was a further 0.05 to 0.36 eV uphill (2% to 13% of the error). In rev-vdW-DF2, 93 differences between them of over 0.3 eV (5.1 on average) were 15% off, and 95% had the right sign. So rev-vdW-DF2 missed our pass mark (0.5 eV and 15%). For 3 that burn two precursors' ligands, the mean absolute error was 5.53 eV (8.9% of the mean size) in rev-vdW-DF2, 4.46 (7.1%) in r²SCAN+rVV10, 5.67 (9.1%) in optB88-vdW and 4.88 (7.8%) in RPBE. So rev-vdW-DF2 missed our pass mark (the same).", "Against 15 barriers of small molecules on Ru, Rh, Ir and NiAl, derived from measurements (three are those of functionals that match molecular beams, one of them RPBE), the mean absolute error was 0.41 eV (46% of the mean size) in rev-vdW-DF2, 0.50 (55%) in r²SCAN+rVV10, 0.35 (39%) in optB88-vdW and 0.16 (18%) in RPBE. On average rev-vdW-DF2 put the 7 from the gas 0.56 eV (77%) too low, the 5 splittings on the surface 0.29 eV (31%) too low and the 3 recombinations 0.28 eV (22%) too high. In rev-vdW-DF2, 29 differences between them of over 0.2 eV (0.87 on average) were 58% off, and 86% had the right sign. So rev-vdW-DF2 missed our pass mark (0.2 eV and 25%, with differences under 50% off and 85% right in sign). RPBE met it. Trends between faces are barely tested. No measured case had a halogen, a precursor or a large ligand, or was on Mo or a silicide.", "Against 9 binding energies of H, O and small molecules on Ru, Rh and Ir, derived from measurements, the mean absolute error was 0.33 eV (29% of the mean size) in rev-vdW-DF2, 0.49 (43%) in r²SCAN+rVV10, 0.33 (29%) in optB88-vdW and 0.29 (25%) in RPBE. In rev-vdW-DF2, all of them were too strong. RPBE's error is mostly that of NH₃ and two alkanes, which it binds too weakly or not at all. In rev-vdW-DF2, 7 differences between them of over 0.2 eV (0.61 on average) were 25% off, and 100% had the right sign. So rev-vdW-DF2 missed our pass mark (0.2 eV and 25%, with differences under 50% off and 85% right in sign). Trends between faces are barely tested. No measured case had a halogen, a precursor or a large ligand, or was on Mo or a compound."], "this_network": {"fragments": 62, "steps": {"with a saddle": 86, "with an estimated top": 3}, "layers": 11}, "how_steps_are_given": "Each functional's list is the reaction energy and the barrier (electronic, in eV), and log10 of the rate constant per second at 200, 300 and 400 °C. All are for the bare face, and count from reactants that lie apart, so crowding changes them. A rate is the constant times each reactant's coverage, and a landing's is for one site at its dose's pressure. The bonds and the prefactor are rev-vdW-DF2's, and the prefactor goes with the electronic barrier at 300 °C. The lists of fastest steps rank only scissions, chosen transfers and desorption, and not additions or most other reverse steps, which may be faster.", "cycle": {"simulation": "rev-vdW-DF2's at 400 °C", "outcome": "no growth of Ni, with solid C favoured", "route": "A closed route for one unit of film, which doesn't run at any useful rate. It's pieced together from the commonest steps in any of that simulation's cycles, with a preference for taking up a co-reactant and for ordinary by-products. It builds more of a large ligand than it takes up, by running that ligand's breakdown backwards. That is unlikely to be real, as the listed steps can make few other large molecules.", "net": {"reaction": "Ni(EtCp)2(g) + 7/4 HCHO(g) → Ni(s) + 9/4 cyclo[C(CHCH3)CHCHCHCH](g) + 7/4 H2O(g)", "electronic energy, and free energy at 200, 300 and 400 °C with each gas at 1 bar, in eV": {"rev-vdW-DF2": [-0.59, -1.5, -1.69, -1.88], "r²SCAN+rVV10": [-0.17, -1.09, -1.27, -1.46], "optB88-vdW": [-0.53, -1.45, -1.64, -1.82], "RPBE": [-0.83, -1.75, -1.93, -2.12]}, "agreement": "The functionals agree on the sign at 300 °C, where they differ by up to 0.66 eV, or 40% of its mean size.", "by_other_methods": {"about": "Enthalpy at 298 K, partly from measurement. The gases and the solid's free atoms are in each method, in Gaussians, with rev-vdW-DF2's vibrations. The atoms condense by their elements' measured enthalpies of sublimation (CRC Handbook, 2000), and a compound forms from its elements in rev-vdW-DF2. It has no spin–orbit coupling, whose lowering of a heavy atom would put deposition further downhill. No rate or simulation uses it. Against the tabulated enthalpies of 12 reductions of gaseous halides and oxides by H₂, the mean absolute error was 0.46 eV (20% of the mean size) in ωB97M-V, 0.55 (23%) in ωB97M(2) and 0.35 (15%) in CCSD(T). So ωB97M-V missed our pass mark (0.5 eV and 15%). On the 26 reactions by which the slabs' methods were checked, the mean absolute error was 0.72 eV (21% of the mean size) in ωB97M-V, 0.85 (25%) in ωB97M(2) and 0.32 (9.4%) in CCSD(T). On the 3 that burn ligands, the mean absolute error was 1.68 eV (2.7% of the mean size) in ωB97M-V, 1.68 (2.7%) in ωB97M(2) and 0.32 (2.1%) in CCSD(T) (on the 1 that gave a value). No scored case had Rh or Ir. The double hybrid ωB97M(2) can break down on Ni and Co complexes: it gives 4.0 eV for Ni(CO)4 → Ni + 4 CO, over twice CCSD(T)'s 1.9. No scored case had Co.", "enthalpy_at_25_°C_eV": {"ωB97M-V": -0.37, "ωB97M(2)": 0.58}}}, "doses": [{"dose": "Ni(EtCp)2", "sum": "Ni(EtCp)2(g) + 1/4 CCHC(CHC)CHC* + 3/4 CCHCCHC* → Ni(s) + 9/4 cyclo[C(CHCH3)CHCHCHCH](g) + 3/4 CCHCHCHC*", "steps": [{"step": "Ni(EtCp)2(g) → Ni(EtCp)2*", "rev-vdW-DF2": [-2.01, 0.0, 3.7, 3.7, 3.6], "r²SCAN+rVV10": [-1.93, 0.0, 3.7, 3.7, 3.6], "optB88-vdW": [-2.01, 0.0, 3.7, 3.7, 3.6], "RPBE": [0.13, 0.13, -4.0, -3.6, -3.4]}, {"step": "Ni(EtCp)2* → Ni(cyclo[C(CHCH3)CHCHCHCH])(EtCp)* + H*", "rev-vdW-DF2": [-1.76, 0.45, 9.6, 10.2, 10.7], "r²SCAN+rVV10": [-1.85, 0.47, 9.5, 10.1, 10.6], "optB88-vdW": [-1.5, 0.59, 8.2, 9.1, 9.7], "RPBE": [-0.08, 0.79, 6.1, 7.3, 8.2], "bonds_at_the_saddle": "C–H 1.46 Å", "log10_prefactor": 14.2}, {"step": "Ni(cyclo[C(CHCH3)CHCHCHCH])(EtCp)* → Ni(EtCp)* + cyclo[C(CHCH3)CHCHCHCH]*", "rev-vdW-DF2": [-0.31, 8.8, 9.6, 10.2], "r²SCAN+rVV10": [-0.16, 0.47, 7.8, 8.8, 9.5], "optB88-vdW": [-0.51, 0.21, 10.7, 11.1, 11.5], "RPBE": [-1.31, 0.09, 11.9, 12.1, 12.3], "bonds_at_the_saddle": "Ni–C 2.59 Å", "log10_prefactor": 13.0}, {"step": "Ni(EtCp)* → Ni* + (EtCp)*", "note": "Its top is the highest of several saddles.", "rev-vdW-DF2": [0.25, 0.63, 6.3, 7.3, 8.1], "r²SCAN+rVV10": [0.35, 0.67, 5.9, 6.9, 7.7], "optB88-vdW": [0.36, 0.71, 5.4, 6.6, 7.4], "RPBE": [0.85, 1.39, -1.8, 0.6, 2.4], "bonds_at_the_saddle": "Ni–C 2.78 Å", "log10_prefactor": 12.9}, {"step": "(EtCp)* → cyclo[C(CHCH3)CHCHCHCH]* + H*", "rev-vdW-DF2": [-0.3, 0.35, 10.4, 10.8, 11.1], "r²SCAN+rVV10": [-0.27, 0.36, 10.3, 10.7, 11.0], "optB88-vdW": [-0.25, 0.43, 9.5, 10.1, 10.5], "RPBE": [0.04, 0.65, 7.2, 8.2, 8.8], "bonds_at_the_saddle": "C–H 1.45 Å", "log10_prefactor": 13.9}, {"step": "CCHC(CHC)CHC* → CCHCCHC* + CHC*", "times": "1/4", "rev-vdW-DF2": [0.28, 1.26, 0.8, 3.0, 4.6], "r²SCAN+rVV10": [0.22, 1.18, 1.6, 3.8, 5.2], "optB88-vdW": [0.31, 1.31, 0.3, 2.6, 4.3], "RPBE": [0.24, 1.29, 0.5, 2.8, 4.4], "bonds_at_the_saddle": "C–C 1.98 Å", "log10_prefactor": 14.1}, {"step": "CCHCCHC* + H* → CCHCHCHC*", "rev-vdW-DF2": [-0.67, 0.56, 7.3, 8.4, 9.1], "r²SCAN+rVV10": [-0.57, 0.55, 7.4, 8.4, 9.2], "optB88-vdW": [-0.84, 0.58, 7.1, 8.2, 8.9], "RPBE": [-1.11, 0.56, 7.3, 8.3, 9.1], "bonds_at_the_saddle": "C–H 1.69 Å", "log10_prefactor": 13.3}, {"step": "CCHCHCHC* + CHC* → CCHCHCHCCHC*", "times": "1/4", "rev-vdW-DF2": [0.25, 1.14, 0.8, 2.9, 4.4], "r²SCAN+rVV10": [0.1, 1.12, 1.1, 3.1, 4.6], "optB88-vdW": [0.3, 1.16, 0.6, 2.7, 4.3], "RPBE": [0.55, 1.19, 0.2, 2.5, 4.0], "bonds_at_the_saddle": "C–C 1.98 Å", "log10_prefactor": 13.0}, {"step": "CCHCHCHCCHC* + H* → CHCHCHCHCCHC*", "times": "1/4", "rev-vdW-DF2": [0.1, 0.59, 7.1, 8.2, 9.0], "r²SCAN+rVV10": [0.09, 0.58, 7.2, 8.3, 9.1], "optB88-vdW": [0.1, 0.62, 6.8, 8.0, 8.8], "RPBE": [0.09, 0.62, 6.8, 8.0, 8.8], "bonds_at_the_saddle": "C–H 1.70 Å", "log10_prefactor": 13.4}, {"step": "CHCHCHCHCCHC* → cyclo[C(CHC)CHCHCHCH]*", "times": "1/4", "rev-vdW-DF2": [-0.61, 0.25, 10.5, 11.0, 11.3], "r²SCAN+rVV10": [-0.55, 0.4, 8.9, 9.6, 10.2], "optB88-vdW": [-0.67, 0.27, 10.3, 10.8, 11.2], "RPBE": [-0.71, 0.24, 10.6, 11.0, 11.4], "bonds_at_the_saddle": "C–C 2.02 Å", "log10_prefactor": 13.2}, {"step": "cyclo[C(CHC)CHCHCHCH]* + H* → cyclo[C(CHCH)CHCHCHCH]*", "times": "1/4", "rev-vdW-DF2": [0.04, 0.62, 6.9, 8.1, 8.9], "r²SCAN+rVV10": [-0.05, 0.57, 7.3, 8.4, 9.2], "optB88-vdW": [0.01, 0.62, 6.8, 8.0, 8.8], "RPBE": [-0.02, 0.62, 6.8, 8.0, 8.8], "bonds_at_the_saddle": "C–H 1.77 Å", "log10_prefactor": 13.5}, {"step": "cyclo[C(CHCH)CHCHCHCH]* + H* → cyclo[C(CHCH2)CHCHCHCH]*", "times": "1/4", "rev-vdW-DF2": [0.01, 0.62, 6.6, 7.9, 8.7], "r²SCAN+rVV10": [0.03, 0.68, 6.0, 7.4, 8.3], "optB88-vdW": [-0.05, 0.63, 6.6, 7.8, 8.6], "RPBE": [-0.09, 0.62, 6.6, 7.8, 8.7], "bonds_at_the_saddle": "C–H 1.73 Å", "log10_prefactor": 13.3}, {"step": "cyclo[C(CHCH2)CHCHCHCH]* + H* → cyclo[C(CHCH3)CHCHCHCH]*", "times": "1/4", "rev-vdW-DF2": [0.19, 0.73, 5.4, 6.8, 7.8], "r²SCAN+rVV10": [0.83, 4.4, 5.9, 7.1], "optB88-vdW": [0.06, 0.75, 5.2, 6.6, 7.7], "RPBE": [-0.11, 0.65, 6.2, 7.5, 8.4], "bonds_at_the_saddle": "C–H 1.42 Å", "log10_prefactor": 13.2}, {"step": "cyclo[C(CHCH3)CHCHCHCH]* → cyclo[C(CHCH3)CHCHCHCH](g)", "times": "9/4", "rev-vdW-DF2": [2.83, 2.83, -11.2, -6.0, -2.3], "r²SCAN+rVV10": [3.0, 3.0, -13.0, -7.5, -3.6], "optB88-vdW": [2.71, 2.71, -9.9, -4.9, -1.4], "RPBE": [0.86, 0.86, 9.8, 11.3, 12.4], "log10_prefactor": 18.9}, {"step": "Ni* → Ni(s)", "reaction_energy_eV": {"rev-vdW-DF2": -1.17, "r²SCAN+rVV10": -1.26, "optB88-vdW": -1.11, "RPBE": -1.05}}]}, {"dose": "HCHO", "sum": "3/4 CCHCHCHC* + 7/4 HCHO(g) → 1/4 CCHC(CHC)CHC* + 3/4 CCHCCHC* + 7/4 H2O(g)", "steps": [{"step": "CCHCHCHC* → CCHCCHC* + H*", "times": "3/4", "rev-vdW-DF2": [0.67, 1.23, 1.3, 3.4, 4.8], "r²SCAN+rVV10": [0.57, 1.12, 2.5, 4.3, 5.6], "optB88-vdW": [0.84, 1.42, -0.7, 1.6, 3.3], "RPBE": [1.11, 1.68, -3.4, -0.6, 1.4], "bonds_at_the_saddle": "C–H 1.69 Å", "log10_prefactor": 14.2}, {"step": "HCHO(g) → HCHO*", "times": "7/4", "rev-vdW-DF2": [-1.02, 0.0, 5.2, 5.1, 5.1], "r²SCAN+rVV10": [-1.3, 0.0, 5.2, 5.1, 5.1], "optB88-vdW": [-1.02, 0.0, 5.2, 5.1, 5.1], "RPBE": [-0.23, 0.0, 2.8, 2.6, 2.5]}, {"step": "HCHO* → CH2* + O*", "times": "7/4", "rev-vdW-DF2": [-0.54, 0.82, 5.0, 6.4, 7.4], "r²SCAN+rVV10": [-0.55, 0.79, 5.3, 6.6, 7.6], "optB88-vdW": [-0.46, 0.89, 4.2, 5.7, 6.8], "RPBE": [-0.39, 0.95, 3.6, 5.2, 6.4], "bonds_at_the_saddle": "C–O 1.80 Å", "log10_prefactor": 13.6}, {"step": "CH2* → CH* + H*", "times": "7/4", "rev-vdW-DF2": [0.29, 10.8, 11.2, 11.5], "r²SCAN+rVV10": [-0.29, 0.35, 10.0, 10.6, 11.0], "optB88-vdW": [-0.36, 0.31, 10.5, 10.9, 11.3], "RPBE": [-0.33, 0.32, 10.4, 10.9, 11.3], "bonds_at_the_saddle": "C–H 1.67 Å", "log10_prefactor": 13.7}, {"step": "CH* → C* + H*", "rev-vdW-DF2": [0.43, 1.3, 0.7, 3.0, 4.5], "r²SCAN+rVV10": [0.42, 1.27, 1.0, 3.2, 4.7], "optB88-vdW": [0.48, 1.36, 0.1, 2.5, 4.1], "RPBE": [0.58, 1.43, -0.7, 1.8, 3.5], "bonds_at_the_saddle": "C–H 1.73 Å", "log10_prefactor": 14.4}, {"step": "CH* + C* → CHC*", "times": "3/4", "rev-vdW-DF2": [-0.44, 0.86, 4.0, 5.6, 6.8], "r²SCAN+rVV10": [-0.66, 0.85, 4.2, 5.8, 6.9], "optB88-vdW": [-0.42, 0.89, 3.8, 5.4, 6.6], "RPBE": [-0.5, 0.84, 4.2, 5.8, 6.9], "bonds_at_the_saddle": "C–C 1.96 Å", "log10_prefactor": 13.2}, {"step": "CHC* + C* → CCHC*", "times": "1/4", "rev-vdW-DF2": [-0.23, 1.04, 2.1, 4.0, 5.4], "r²SCAN+rVV10": [-0.21, 0.98, 2.7, 4.5, 5.8], "optB88-vdW": [-0.25, 1.03, 2.1, 4.1, 5.4], "RPBE": [-0.34, 0.99, 2.5, 4.4, 5.7], "bonds_at_the_saddle": "C–C 2.03 Å", "log10_prefactor": 13.1}, {"step": "CCHC* + CHC* → CCHCCHC*", "times": "1/4", "rev-vdW-DF2": [-0.48, 0.99, 2.5, 4.4, 5.7], "r²SCAN+rVV10": [-0.52, 1.02, 2.3, 4.2, 5.5], "optB88-vdW": [-0.52, 0.96, 2.9, 4.7, 6.0], "RPBE": [-0.51, 1.02, 2.2, 4.1, 5.5], "bonds_at_the_saddle": "C–C 2.15 Å", "log10_prefactor": 13.1}, {"step": "CCHCCHC* + CHC* → CCHC(CHC)CHC*", "times": "1/4", "rev-vdW-DF2": [-0.28, 0.98, 2.2, 4.1, 5.4], "r²SCAN+rVV10": [-0.22, 0.96, 2.4, 4.2, 5.5], "optB88-vdW": [-0.31, 1.0, 2.0, 3.9, 5.2], "RPBE": [-0.24, 1.05, 1.4, 3.4, 4.8], "bonds_at_the_saddle": "C–C 1.98 Å", "log10_prefactor": 12.7}, {"step": "H* + O* → OH*", "times": "7/2", "rev-vdW-DF2": [0.22, 1.25, 1.0, 3.3, 4.9], "r²SCAN+rVV10": [0.03, 1.3, 0.5, 2.9, 4.5], "optB88-vdW": [0.19, 1.28, 0.8, 3.1, 4.7], "RPBE": [0.18, 1.23, 1.3, 3.5, 5.1], "bonds_at_the_saddle": "O–H 1.32 Å", "log10_prefactor": 14.3}, {"step": "2 OH* → H2O* + O*", "times": "7/4", "rev-vdW-DF2": [0.25, 0.59, 7.3, 8.3, 9.1], "r²SCAN+rVV10": [0.7, 0.83, 4.8, 6.2, 7.3], "optB88-vdW": [0.26, 0.58, 7.4, 8.4, 9.1], "RPBE": [-0.01, 0.44, 8.9, 9.6, 10.2], "bonds_at_the_saddle": "O–H 1.65 Å, H–O 1.02 Å", "log10_prefactor": 13.5}, {"step": "H2O* → H2O(g)", "times": "7/4", "rev-vdW-DF2": [0.44, 0.44, 10.6, 11.2, 11.6], "r²SCAN+rVV10": [0.59, 0.59, 9.0, 9.9, 10.5], "optB88-vdW": [0.46, 0.46, 10.4, 11.0, 11.5], "RPBE": [0.05, 0.05, 13.0, 13.1, 13.1], "log10_prefactor": 15.1}]}]}, "competing_reactions": {"fastest_steps_of_each_reactant_and_ligand": {"Ni(EtCp)2*": [{"step": "Ni(EtCp)2* → Ni(cyclo[C(CHCH3)CHCHCHCH])(EtCp)* + H*", "values": "as above"}, {"step": "Ni(EtCp)2* + H* → Ni(EtCp)* + EtCpH*", "note": "Its top isn't a converged saddle, but is held where a learned potential's was.", "rev-vdW-DF2": [-1.13, 9.0, 9.7, 10.2], "r²SCAN+rVV10": [-1.09, 0.27, 10.2, 10.7, 11.0], "optB88-vdW": [-1.18, 0.39, 8.9, 9.6, 10.1], "RPBE": [-0.79, 0.63, 6.4, 7.5, 8.3], "log10_prefactor": 13.1}, {"step": "Ni(EtCp)2* → Ni(EtCp)* + (EtCp)*", "note": "Its top isn't a converged saddle, but is held where a learned potential's was.", "rev-vdW-DF2": [-1.78, 0.51, 7.3, 8.1, 8.7], "r²SCAN+rVV10": [-1.74, 0.47, 7.8, 8.5, 9.0], "optB88-vdW": [-1.75, 0.6, 6.3, 7.3, 8.0], "RPBE": [-1.42, 1.02, 1.9, 3.7, 4.9], "log10_prefactor": 12.6}, {"step": "Ni(EtCp)2* → Ni(EtCp)2(g)", "rev-vdW-DF2": [2.01, 2.01, -2.1, 1.6, 4.1], "r²SCAN+rVV10": [1.93, 1.93, -1.3, 2.2, 4.7], "optB88-vdW": [2.01, 2.01, -2.2, 1.5, 4.1], "RPBE": [-0.13, 0.0, 13.0, 13.1, 13.1], "log10_prefactor": 19.2}], "HCHO*": [{"step": "HCHO* → HCO* + H*", "rev-vdW-DF2": [-0.39, 0.33, 11.1, 11.5, 11.8], "r²SCAN+rVV10": [-0.24, 0.41, 10.2, 10.8, 11.2], "optB88-vdW": [-0.32, 0.41, 10.2, 10.8, 11.2], "RPBE": [-0.35, 0.35, 10.9, 11.3, 11.6], "bonds_at_the_saddle": "C–H 1.55 Å", "log10_prefactor": 14.4}, {"step": "HCHO* → HCHO(g)", "rev-vdW-DF2": [1.02, 1.02, 7.0, 8.7, 9.9], "r²SCAN+rVV10": [1.3, 1.3, 4.0, 6.2, 7.8], "optB88-vdW": [1.02, 1.02, 7.0, 8.7, 9.9], "RPBE": [0.23, 0.23, 13.0, 13.1, 13.1], "log10_prefactor": 17.7}, {"step": "HCHO* → CH2* + O*", "values": "as above"}], "(EtCp)*": [{"step": "(EtCp)* → cyclo[C(CHCH3)CHCHCHCH]* + H*", "values": "as above"}]}, "the_precursor_alone": {"about": "One dose and purge of the precursor on the clean face at 400 °C, in rev-vdW-DF2's simulation.", "gases_given_off_less_taken_up_per_nm2": {"H2(g)": 8.6, "Ni(EtCp)2(g)": -1.8}, "left_on_each_nm2": {"CCHCHCHC*": 4.9, "CCHCCHC*": 0.082}, "one_of_its_routes": "Ni(EtCp)2(g) → Ni(s) + 14/5 CCHCHCHC* + 24/5 H2(g)", "steps": [{"step": "Ni(EtCp)2(g) → Ni(EtCp)2*", "values": "as above"}, {"step": "Ni(EtCp)2* → Ni(cyclo[C(CHCH3)CHCHCHCH])(EtCp)* + H*", "values": "as above"}, {"step": "Ni(cyclo[C(CHCH3)CHCHCHCH])(EtCp)* → Ni(EtCp)* + cyclo[C(CHCH3)CHCHCHCH]*", "values": "as above"}, {"step": "Ni(EtCp)* → Ni* + (EtCp)*", "values": "as above"}, {"step": "(EtCp)* → cyclo[C(CHCH3)CHCHCHCH]* + H*", "values": "as above"}, {"step": "cyclo[C(CHCH3)CHCHCHCH]* → cyclo[C(CHCH2)CHCHCHCH]* + H*", "times": "2", "rev-vdW-DF2": [-0.19, 0.54, 8.6, 9.3, 9.9], "r²SCAN+rVV10": [0.45, 9.5, 10.1, 10.6], "optB88-vdW": [-0.06, 0.68, 7.0, 8.1, 8.8], "RPBE": [0.11, 0.76, 6.2, 7.4, 8.2], "bonds_at_the_saddle": "C–H 1.42 Å", "log10_prefactor": 14.1}, {"step": "cyclo[C(CHCH2)CHCHCHCH]* → cyclo[C(CHCH)CHCHCHCH]* + H*", "times": "2", "rev-vdW-DF2": [-0.01, 0.61, 7.6, 8.6, 9.3], "r²SCAN+rVV10": [-0.03, 0.65, 7.2, 8.2, 8.9], "optB88-vdW": [0.05, 0.68, 6.9, 8.0, 8.7], "RPBE": [0.09, 0.71, 6.6, 7.7, 8.5], "bonds_at_the_saddle": "C–H 1.73 Å", "log10_prefactor": 14.0}, {"step": "cyclo[C(CHCH)CHCHCHCH]* → cyclo[C(CHC)CHCHCHCH]* + H*", "times": "2", "rev-vdW-DF2": [-0.04, 0.58, 8.1, 9.0, 9.6], "r²SCAN+rVV10": [0.05, 0.62, 7.6, 8.6, 9.3], "optB88-vdW": [-0.01, 0.61, 7.7, 8.7, 9.4], "RPBE": [0.02, 0.64, 7.4, 8.4, 9.2], "bonds_at_the_saddle": "C–H 1.77 Å", "log10_prefactor": 14.1}, {"step": "cyclo[C(CHC)CHCHCHCH]* → CHCHCHCHCCHC*", "times": "2", "rev-vdW-DF2": [0.61, 0.86, 4.5, 6.0, 7.1], "r²SCAN+rVV10": [0.55, 0.95, 3.5, 5.2, 6.4], "optB88-vdW": [0.67, 0.94, 3.7, 5.4, 6.5], "RPBE": [0.71, 0.96, 3.5, 5.2, 6.4], "bonds_at_the_saddle": "C–C 2.02 Å", "log10_prefactor": 13.6}, {"step": "CHCHCHCHCCHC* → CCHCHCHCCHC* + H*", "times": "2", "rev-vdW-DF2": [-0.1, 0.5, 8.9, 9.7, 10.3], "r²SCAN+rVV10": [-0.09, 0.49, 8.9, 9.7, 10.3], "optB88-vdW": [-0.1, 0.52, 8.6, 9.5, 10.1], "RPBE": [-0.09, 0.53, 8.5, 9.4, 10.0], "bonds_at_the_saddle": "C–H 1.70 Å", "log10_prefactor": 14.1}, {"step": "CCHCHCHCCHC* → CCHCHCHC* + CHC*", "times": "2", "rev-vdW-DF2": [-0.25, 0.89, 4.8, 6.4, 7.5], "r²SCAN+rVV10": [-0.1, 1.02, 3.4, 5.2, 6.5], "optB88-vdW": [-0.3, 0.86, 5.1, 6.7, 7.7], "RPBE": [-0.55, 0.64, 7.4, 8.5, 9.3], "bonds_at_the_saddle": "C–C 1.98 Å", "log10_prefactor": 14.2}, {"step": "CHC* → CH* + C*", "times": "2/5", "rev-vdW-DF2": [0.44, 1.3, -0.6, 1.7, 3.4], "r²SCAN+rVV10": [0.66, 1.51, -2.8, -0.1, 1.8], "optB88-vdW": [0.42, 1.31, -0.7, 1.6, 3.3], "RPBE": [0.5, 1.35, -1.1, 1.3, 3.1], "bonds_at_the_saddle": "C–C 1.96 Å", "log10_prefactor": 13.2}, {"step": "CH* → C* + H*", "times": "2/5", "values": "as above"}, {"step": "CHC* + C* → CCHC*", "times": "4/5", "values": "as above"}, {"step": "CCHC* + CHC* → CCHCCHC*", "times": "4/5", "values": "as above"}, {"step": "CCHCCHC* + H* → CCHCHCHC*", "times": "4/5", "values": "as above"}, {"step": "2 H* → H2*, with no saddle by assumption", "times": "24/5", "note": "Many starts of H2* fell apart as they relaxed on the learned potential PET-MAD, so the simulation lets it split and rejoin with no saddle, beside any path that has one. DFT didn't test that.", "reaction_energy_eV": {"rev-vdW-DF2": 0.82, "r²SCAN+rVV10": 0.85, "optB88-vdW": 0.79, "RPBE": 0.76}}, {"step": "H2* → H2(g)", "times": "24/5", "rev-vdW-DF2": [0.26, 0.26, 11.8, 12.2, 12.4], "r²SCAN+rVV10": [0.35, 0.35, 10.9, 11.4, 11.7], "optB88-vdW": [0.2, 0.2, 12.5, 12.7, 12.9], "RPBE": [0.0, 0.0, 13.0, 13.1, 13.1], "log10_prefactor": 14.4}, {"step": "Ni* → Ni(s)", "values": "as above"}]}, "by_thermodynamics": {"about": "Each reactant's most favourable overall reaction by itself or with the film, whatever its rate, among the calculated solids and this network's gases, by rev-vdW-DF2's free energy at 300 °C.", "Ni(EtCp)2": {"reaction": "Ni(EtCp)2(g) → Ni(s) + 19/2 C(s) + 9/2 CH4(g)", "electronic energy, and free energy at 200, 300 and 400 °C with each gas at 1 bar, in eV": {"rev-vdW-DF2": [-5.77, -7.82, -8.19, -8.54], "r²SCAN+rVV10": [-5.61, -7.66, -8.03, -8.39], "optB88-vdW": [-5.9, -7.95, -8.33, -8.68], "RPBE": [-4.84, -6.89, -7.26, -7.62]}, "agreement": "The functionals agree on the sign at 300 °C, where they differ by up to 1.07 eV, or 13% of its mean size."}, "HCHO": {"reaction": "HCHO(g) → 1/2 CO2(g) + 1/2 CH4(g)", "electronic energy, and free energy at 200, 300 and 400 °C with each gas at 1 bar, in eV": {"rev-vdW-DF2": [-1.35, -1.21, -1.19, -1.17], "r²SCAN+rVV10": [-1.45, -1.31, -1.29, -1.28], "optB88-vdW": [-1.33, -1.19, -1.17, -1.15], "RPBE": [-1.36, -1.22, -1.21, -1.19]}, "agreement": "The functionals agree on the sign at 300 °C, where they differ by up to 0.12 eV, or 10% of its mean size."}}, "decomposition_in_the_gas": {"method": "Single points in Gaussian bases in our DFT code, on PBE0-D3(BJ) structures, for the single steps that a search with the learned potential OrbMol-v2 found likeliest. Saddles have transition-state theory's rates, and bonds that break without one a ceiling, from rejoining at every collision. The rates are for 10 Pa of the vapour in 100 Pa of N2, and are forward ones alone, so less is lost where the products rejoin. Surfaces, chains and routes of several steps aren't counted, and can be far faster. Against 5 measured rates of silanes' and aluminium alkyls' eliminations at high pressure, the rates were off by a mean factor of 18.1 in ωB97M-V, 19.8 in PBE0-D3(BJ) and 86.0 in r²SCAN-D4. As free-energy barriers, in ωB97M-V, 8 differences between them of over 0.2 eV (0.68 on average) were 29% off, and 100% had the right sign. So ωB97M-V missed our pass mark (tenfold, with differences under 50% off and 85% right in sign). No transition metal's rate was checked, nor the slowing at low pressure. These rates aren't in the simulation.", "Ni(EtCp)2": {"fastest_at_400_°C": "Ni(EtCp)2 → NiH(EtCp) + cyclo[C(CHCH3)CHCHCHCH]", "log10 of a ceiling on the calculated channels' forward rate per second at 200, 300 and 400 °C": {"ωB97M-V": [-12.8, -8.1, -4.6], "PBE0-D3(BJ)": [-11.4, -7.0, -3.7], "r²SCAN-D4": [-8.5, -4.0, -0.8], "ωB97M(2)": [-11.2, -6.0, -2.4]}}, "HCHO": {"fastest_at_400_°C": "HCHO → CO + H2", "log10 of the calculated channels' forward rate per second at 200, 300 and 400 °C": {"ωB97M-V": [-27.2, -20.6, -16.0], "PBE0-D3(BJ)": [-26.6, -20.1, -15.5], "r²SCAN-D4": [-25.1, -18.9, -14.5], "ωB97M(2)": [-28.1, -21.3, -16.5], "CCSD(T)": [-27.1, -20.5, -15.9]}}}}, "simulated_growth": {"about": "Simulated every 25 °C. Growth is the metal's atoms a nm² in the last cycle, and counts from 0.15. It's unlimited, as in chemical vapour deposition, if it's over 30 or if a dose of the precursor by itself still deposits over a quarter as much after 200 to 1,900 s of it, on the shared steps, which lack any traps or routes that this cycle's add. That deposit may then still be changing, by tenfold or more. What one reactant deposits otherwise is named at about that share, and etching is a net loss of the metal. Such rates assume an endless supply of gas. Self-limited growth needn't be saturated, since the cycle may clear the residues that stop a reactant by itself. A window is where growth is self-limited, the metal's share of the deposit is within 9 at.% of the film's, the precursor doesn't go on depositing with its residues, and no foreign solid is named. One is named only if it's favoured at the end of every dose (in unlimited growth, of the precursor's), among the elements and the incomplete set of compounds, nearly all binary, that were calculated. The face also has to hold over one atom a nm² of each of its foreign elements, even if only in whole ligands, so a solid may be favoured within a window too. Of several, the one that gains most for each of its atoms is named, though another may be more stable. All four functionals put every checked deposition from a halide, a carbonyl or RuO4 too far uphill, by about half of its enthalpy's mean size, so a lack of growth, or etching, may be false even where they agree.", "doubt": "With no Hubbard U, rev-vdW-DF2 forms NiO from its elements with a static energy of -1.50 eV, 40% less in size than r²SCAN+rVV10's -2.51, so it may miss an oxide. The precursor's carbon has no sink in the model's main runs, so any that stays shuts the face, and limits the growth by assumption. A lack of deposition by the precursor alone, or a window's upper end, is therefore no sign that it's stable. In the other limit, if its carbon can also become graphite with no barrier, which may be too easy, the precursor alone first goes on depositing at 350 °C in rev-vdW-DF2. Only bare C atoms and chains become graphite, so any other fragments can jam the face, and delay that by over 100 K.", "rev-vdW-DF2": {"outcomes": {"50 to 650 °C": "no growth of Ni, with solid C favoured"}, "°C": [100, 150, 200, 250, 300, 350, 400], "Ni in a cycle": [0, 0, 0, 0, 0, 0, 0], "Ni from the precursor alone, with no sink for its carbon": [0, 0, 0, 0, 0, 0, 0], "Ni from the precursor alone, if its residues can form solids, and its carbon graphite, with no barrier": [0, 0, 0, 0, 0, 2.5, 3.4], "C left in broken ligands by its first dose": [21, 21, 20, 25, 25, 25, 25], "at_400_°C_where_the_cycles_give_no_growth": {"left_on_each_nm2": {"CCHCHCHC*": 5.0, "O*": 1.4}}}, "r²SCAN+rVV10": {"outcomes": {"50 to 200 °C": "no growth of Ni, with solid C favoured", "225 °C": "self-limited growth, with solid C favoured", "250 to 650 °C": "no growth of Ni, with solid C favoured"}, "°C": [100, 150, 200, 250, 300, 350, 400], "Ni in a cycle": [0, 0, 0.099, 0, 0, 0, 0], "Ni from the precursor alone, with no sink for its carbon": [0, 0, 0, 0, 0, 0, 0], "Ni from the precursor alone, if its residues can form solids, and its carbon graphite, with no barrier": [0, 0, 0, 0, 0, 2.5, 4.6], "C left in broken ligands by its first dose": [21, 21, 21, 25, 25, 25, 24], "at_200_°C_where_the_cycles_give_no_growth": {"left_on_each_nm2": {"CO*": 7.0, "O*": 1.1, "CCHCHCHC*": 0.56, "CHC*": 0.47}, "most_limiting_step": "CO* → CO(g), in the dose and purge of HCHO. Its barrier on the bare face is 2.03 eV. Made ten times faster both ways, it raises the growth a few cycles later from 0.099 to 0.27, the most of 26 tried that pile up no residue. Over the last 20 of 200 more cycles the mean growth is 0.27 with that haste, and 0.099 without."}}, "optB88-vdW": {"outcomes": {"50 to 650 °C": "no growth of Ni, with solid C favoured"}, "°C": [100, 150, 200, 250, 300, 350, 400], "Ni in a cycle": [0, 0, 0, 0, 0, 0, 0], "Ni from the precursor alone, with no sink for its carbon": [0, 0, 0, 0, 0, 0, 0], "Ni from the precursor alone, if its residues can form solids, and its carbon graphite, with no barrier": [0, 0, 0, 0, 0, 2.5, 2.8], "C left in broken ligands by its first dose": [21, 20, 19, 25, 25, 25, 25], "at_400_°C_where_the_cycles_give_no_growth": {"left_on_each_nm2": {"CCHCHCHC*": 5.0, "O*": 1.1}, "most_limiting_step": "C2* + O* → CCO*, in the dose and purge of Ni(EtCp)2. Its barrier on the bare face is 1.76 eV. Made ten times faster both ways, it raises the growth a few cycles later from 6.5e-06 to 0.0028, the most of 25 tried that pile up no residue. Over the last 20 of 200 more cycles the mean growth is 0.0025 with that haste, and 6.5e-06 without."}}, "RPBE": {"outcomes": {"50 to 125 °C": "no growth of Ni, with solid C favoured", "150 to 650 °C": "no growth of Ni"}, "°C": [100, 150, 200, 250, 300, 350, 400], "Ni in a cycle": [0, 0, 0, 0, 0, 0, 0], "Ni from the precursor alone, with no sink for its carbon": [0, 0, 0, 0, 0, 0, 0], "Ni from the precursor alone, if its residues can form solids, and its carbon graphite, with no barrier": [0, 0, 0, 0, 0, 0, 0], "C left in broken ligands by its first dose": [0, 0, 0, 0, 0, 0, 0], "at_400_°C_where_the_cycles_give_no_growth": {"left_on_each_nm2": {"O*": 0.075}, "most_limiting_step": "Ni(EtCp)2* → Ni(cyclo[C(CHCH3)CHCHCHCH])(EtCp)* + H*, in the dose and purge of Ni(EtCp)2. Its barrier on the bare face is 0.79 eV. Made ten times faster both ways, it raises the growth a few cycles later from 1.4e-07 to 1.5e-06, the most of 35 tried that pile up no residue. Over the last 20 of 200 more cycles the mean growth is 1.5e-06 with that haste, and 1.4e-07 without."}}, "rev-vdW-DF2, if every adsorbate crowds every other": {"50 to 650 °C": "no growth of Ni, with solid C favoured"}}, "one_simulated_cycle": {"about": "Cycle 100 of rev-vdW-DF2's simulation at 400 °C, on each nm². Only the largest amounts are given.", "doses": [{"dose": "Ni(EtCp)2", "gases_given_off_less_taken_up": {"CO(g)": 0.053, "H2(g)": 0.025}, "left_after_its_purge": {"CCHCHCHC*": 5.0, "O*": 1.3}}, {"dose": "HCHO", "gases_given_off_less_taken_up": {"HCHO(g)": -98, "H2(g)": 98, "CO(g)": 98, "CO2(g)": 0.017, "C2H2(g)": 0.012, "H2O(g)": 0.0062}, "left_after_its_purge": {"CCHCHCHC*": 5.0, "O*": 1.4}}]}, "simulated_window_up_to_400_°C": {"rev-vdW-DF2": "none", "r²SCAN+rVV10": "none", "optB88-vdW": "none", "RPBE": "none", "agreement": "No functional has one.", "rev-vdW-DF2, if every adsorbate crowds every other": "none", "self-limited growth, without the window's other conditions": {"rev-vdW-DF2": "none", "r²SCAN+rVV10": "225 °C", "optB88-vdW": "none", "RPBE": "none"}}}